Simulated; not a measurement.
{"formula": "Fe3Sn2", "space_group": "R-3m", "property": "dilute substitutional solute", "of": {"solute": "La"}, "method": {"name": "r²SCAN supercell, relaxed in a fixed cell and corrected for its strain", "program": "dft", "known_error": "In pure non-magnetic metals, plain r²SCAN missed 22 measured heats of solution by 0.13 eV on average and up to 0.5, 32 changes of volume by 0.6 Å³ and up to 3.8, with transition metals' the worst, and 18 bindings with a vacancy by 0.07 eV and up to 0.2, and all three heats at saturation were 0.3 to 0.7 eV too high; no compound was checked; no magnet was checked in this functional."}, "notes": ["One atom of La took the place of one of Sn or Fe in a ferromagnetic supercell of 60 atoms that repeats every 10.5 Å, and the atoms were relaxed in the fixed cell. Each of three unlike sites was calculated.", "An element's sites are numbered in the order in which the structure lists them.", "The values leave out spin–orbit coupling.", "The remaining notes are on the crystal's structure and ground state.", "r²SCAN puts the magnetic metals Cr, Fe and Co too low in energy beside many of their compounds, so one that has been made can seem unstable, most of all where that element is among its competing phases. r²SCAN puts grey tin, the reference for Sn, about 0.1 eV per atom too far below white tin, the metal (against the real difference in Mehl et al., arXiv:2010.07168). So a metal's formation energy can be about 0.1 eV too high for each Sn atom, as our fit to measured intermetallics also finds, with a wide scatter. That changes its energy above the hull only where elemental Sn is a competing phase.", "r²SCAN can give a metal moments that are too large, or that the real one lacks, and can choose the wrong order."], "caution": "The crystal's structure or ground state is in some doubt; see the notes after the results.", "structure": {"cell": {"a": 5.333, "c": 20.008}, "sites": [["Fe", "18h", 0.1596, 0.8404, 0.4468], ["Sn", "6c", 0, 0, 0.1047], ["Sn", "6c", 0, 0, 0.3303]], "relaxed_in": "r²SCAN", "starting_structure": "a calculated one from the Materials Project"}, "values": {"replaces": "Sn", "site": ["Sn", "6c", 0, 0, 0.1047], "heat_of_solution_from_its_element_eV": -0.22, "chemical_potential_of_the_replaced_atom_for_that_heat_from_its_element_eV": 0.0, "heat_of_solution_at_saturation_eV": 2.02, "change_of_volume_Å3_per_solute_atom": 8.1, "solute_moment_μB": -0.2}, "ground_state": {"method": "r²SCAN", "program": "dft", "energy_above_hull_meV_per_atom": 70, "magnetic_order": "ferromagnetic"}, "notes_on_the_results": {"notes": ["Its heat of solution on Sn1 is −0.22 eV, counted from double hcp La (space group P6_3/mmc), so dissolving it gives off heat. By these energies the host lies above a mixture of other phases, and so can't grow in equilibrium. The conditions that those would set stand in for its growth, with a chemical potential, counted from the element at 0 K, of 0.00 eV for Sn. The heat would be 0.52 eV on Sn2 and 2.04 eV on Fe. At saturation the heat on Sn1 is 2.02 eV, with chemical potentials, counted from the elements at 0 K, of −2.24 eV for La and 0.00 eV for Sn, in equilibrium with elemental Sn and solid La₂Sn₅ from the Materials Project. The higher the heat at saturation, the less dissolves. The host lies 70 meV per atom above its competing phases of other formulas, and is taken as level with them for the chemical potentials, which is a convention: setting them by the host and some of those phases could move a heat by many times that much.", "With the La on Sn1, relaxing moves the nearest atoms: 9 Fe by between 0.18 Å inwards and 0.02 Å outwards. The La ends 1.28 Å off the site, and as nearest neighbours has 6 Fe at 3.06 Å and 7 Sn at 3.17 to 3.29 Å. By the cell's stress and the host's bulk modulus, each atom of La would swell the crystal by 8.1 Å³, or 49% of a mean atom's volume. For the fixed cell's strain, 0.01 eV has been taken off its energy there. The La has a moment of 0.21 μB, against the host's. It changes the crystal's net moment by +0.11 μB.", "On Sn2 the La would change the volume by +14.4 Å³, has a moment of 0.11 μB against the host's, and has 6 Fe at 2.89 to 2.94 Å and 3 Sn at 3.21 Å. On Fe it would change the volume by +28.2 Å³, ends 0.67 Å off the site, has a moment of 0.12 μB against the host's, and has 6 Fe at 2.70 to 3.07 Å and 4 Sn at 2.98 to 3.08 Å.", "No site between the atoms was calculated. Each cell was relaxed again after the La had been pushed 0.3 Å off its place, so that no symmetry could hold it. That gained no more than 0.02 eV. A lower form may still have been missed. Zero-point motion and the entropy of vibrations are left out.", "The remaining notes are on the crystal's structure and ground state.", "Learned potentials relaxed some other structures of this formula and put them higher, and DFT didn't calculate them, so one may still be lower."]}, "run_times": {"this_property": ["Choice of a supercell: 2 s on 16 vCPUs (AMD EPYC).", "r²SCAN single point (10 atoms, 1,080 k-points, spin-polarised): 2.3 min on 16 vCPUs (AMD EPYC).", "r²SCAN single point, 2 runs (10 atoms, 1,080 k-points, spin-polarised): 97 s to 1.8 min each on 16 vCPUs (AMD EPYC).", "r²SCAN single point, 3 runs (60 atoms, 180 k-points, spin-polarised): 9.3 to 15 min each on 32 vCPUs, summing to 38 min.", "r²SCAN relaxation in a fixed cell, 9 runs (60 atoms, 3×3×3 k-mesh, spin-polarised): from 4.5 min (6 steps) to 7.8 min (9 steps) on 16 vCPUs (AMD EPYC), summing to 49 min.", "Together these used 35 vCPU-hours.", "Its runs, timed or not, include those on the perfect crystal, but not any shared ones behind its elements' energies and its competing phases."]}}